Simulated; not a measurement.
{"formula": "CaAl4Si2O10(OH)2", "space_group": "Cc", "property": "Seebeck coefficient against doping and temperature", "of": {"carriers": "electrons"}, "method": {"name": "Boltzmann equation at a constant relaxation time, on r²SCAN's bands with spin–orbit coupling", "program": "The DFT code and BoltzTraP2 26.3.1", "known_error": "In our only tests with gaps over 1 eV in r²SCAN, on three oxides and TiCoSb, whose gaps reach 2.2 eV, it fell short of all 14 measured coefficients, typically by a third. Our checks add no k-points between the lines that a note describes, so a value can occasionally be off by several times what they show, above all where many bands cross near an edge, as in a supercell."}, "notes": ["Each mass is that of one parabolic band with as many electrons and the same conductivity or Seebeck coefficient.", "The values without an axis are for grains of all orientations side by side. In so low a symmetry the axes are the conductivity's principal ones, which are found anew at each doping and temperature.", "While one sign of carrier conducts, the coefficient depends on how the relaxation time changes with energy, and not on its length. The second set of values has scattering in proportion to the density of states, which in doped crystals missed measurements by more, nearly always falling short, and sometimes had the wrong sign.", "The highest power factor is sought among the dopings of 10¹⁷ to 10²¹ per cm³ that give the coefficient the carriers' own sign, and leave the Fermi level within 0.5 eV of the gap.", "Doping only moves the Fermi level in the static crystal's bands, which is crude at 10²¹ per cm³. Phonon drag and polarons are left out, and whether the crystal can be so doped or so heated isn't calculated.", "The remaining notes are on the crystal's structure and ground state.", "The gap in r²SCAN is typically 20 to 30% too narrow, by our tests."], "structure": {"cell": {"a": 5.101, "b": 8.834, "c": 19.166, "beta": 95.6}, "sites": [["Ca", "4a", -0.0005, 0.0948, 0.0001], ["Al", "4a", 0.0359, 0.429, 0.1081], ["Al", "4a", 0.2504, 0.0828, 0.7502], ["Al", "4a", 0.2488, 0.4157, 0.75], ["Al", "4a", 0.4519, 0.2579, 0.8921], ["H", "4a", 0.1362, 0.1602, 0.1913], ["H", "4a", 0.3612, 0.3422, 0.3091], ["Si", "4a", 0.0452, 0.2415, 0.6049], ["Si", "4a", 0.4641, 0.0725, 0.3953], ["O", "4a", 0.038, 0.4463, 0.1976], ["O", "4a", 0.0453, 0.0668, 0.1982], ["O", "4a", 0.105, 0.245, 0.6897], ["O", "4a", 0.1371, 0.4008, 0.5714], ["O", "4a", 0.2106, 0.107, 0.5704], ["O", "4a", 0.2311, 0.2797, 0.0807], ["O", "4a", 0.2662, 0.3988, 0.9301], ["O", "4a", 0.2883, 0.2144, 0.4195], ["O", "4a", 0.3608, 0.0839, 0.9285], ["O", "4a", 0.3792, 0.2512, 0.8026], ["O", "4a", 0.4518, 0.4356, 0.3021], ["O", "4a", 0.4551, 0.0602, 0.3106]], "relaxed_in": "r²SCAN", "starting_structure": "a calculated one from the Materials Project"}, "values": {"net_doping_per_cm3": [1e+18, 1e+19, 1e+20, 1e+21], "seebeck_coefficient_microvolt_per_K": {"300 K": [-388, -199, -60, null], "600 K": [-477, -282, -111, null], "900 K": [-530, -333, -151, null]}, "seebeck_coefficient_with_scattering_by_density_of_states_microvolt_per_K": {"300 K": [-344, -159, -38, null], "600 K": [-431, -237, -76, null], "900 K": [-481, -286, -109, null]}, "seebeck_coefficient_by_axis_microvolt_per_K": {"best conducting": {"300 K": [-388, -199, null, null], "600 K": [-478, -284, -113, null], "900 K": [-532, -335, -154, null]}, "second": {"300 K": [-388, -199, -61, null], "600 K": [-478, -284, -114, null], "900 K": [-532, -336, -154, null]}, "third": {"300 K": [-388, -199, -56, null], "600 K": [-475, -279, -106, null], "900 K": [-525, -328, -145, null]}}, "conductivity_over_relaxation_time_1e18_per_ohm_m_s": {"300 K": [0.063, 0.63, 6.0, null], "600 K": [0.061, 0.61, 5.8, null], "900 K": [0.059, 0.59, 5.7, null]}, "conductivity_over_relaxation_time_by_axis_1e18_per_ohm_m_s": {"best conducting": {"300 K": [0.064, 0.64, 6.1, null], "600 K": [0.063, 0.62, 6.0, null], "900 K": [0.061, 0.61, 5.9, null]}, "second": {"300 K": [0.063, 0.63, 6.1, null], "600 K": [0.062, 0.62, 6.0, null], "900 K": [0.06, 0.6, 5.9, null]}, "third": {"300 K": [0.061, 0.61, 5.8, null], "600 K": [0.059, 0.58, 5.5, null], "900 K": [0.056, 0.56, 5.2, null]}}, "fermi_level_above_the_conduction_band_bottom_eV": {"300 K": [-0.05, 0.02, 0.17, null], "600 K": [-0.16, -0.03, 0.16, null], "900 K": [-0.29, -0.1, 0.13, null]}, "conductivity_mass_in_electron_masses": {"300 K": [0.45, 0.45, 0.47, null], "600 K": [0.46, 0.46, 0.48, null], "900 K": [0.48, 0.48, 0.5, null]}, "seebeck_mass_in_electron_masses": {"300 K": [0.44, 0.44, 0.44, null], "600 K": [0.44, 0.44, 0.44, null], "900 K": [0.44, 0.44, 0.44, null]}, "highest_power_factor_over_relaxation_time_1e10_W_per_m_K2_s": {"300 K": 2.8, "600 K": 7.4, "900 K": 13}, "doping_at_that_power_factor_per_cm3": {"300 K": 3e+19, "600 K": 6e+19, "900 K": 1e+20}, "seebeck_coefficient_at_that_power_factor_microvolt_per_K": {"300 K": -130, "600 K": -140, "900 K": -138}, "gap_of_these_bands_eV": 5.5}, "ground_state": {"method": "r²SCAN", "program": "dft", "energy_above_hull_meV_per_atom": 0, "magnetic_order": "none"}, "notes_on_the_results": {"notes": ["The bands have a gap of 5.50 eV, against a gap of 5.50 eV without spin–orbit coupling.", "The sums count the calculated bands' states within 1.2 eV of the band edges, with BoltzTraP2's limit on the Fermi function's argument (fd._FD_XMAX) set to 60. For the second set, our script finds the mean squared velocity at each energy in bins of 0.005 meV, on up to eight randomly shifted k-meshes.", "BoltzTraP2 interpolated the bands from 853 k-points that symmetry leaves distinct, and misses further points near the edges by about 1 meV. The crystal's lattice planes lie up to 19.1 Å apart, so each k-point near a band edge was put on a line of 16 across the zone, at right angles to those planes. As a check, the sums were repeated with lines of half as many, and with a Fourier series that is smoother from one line to the next, each time with other random shifts. That changes the given tables of Seebeck coefficients and conductivities by 5% or less, with a coefficient's size taken as at least 86 μV/K and at most 500. Any that it changes by over 5%, or doesn't give, is null, as is an axis's coefficient wherever its conductivity is. So is any mass or power factor that rests on one, or itself changes by over 10%, or whose best doping isn't settled.", "A Seebeck coefficient is also null where the Fermi level would lie over 0.5 eV beyond the gap, which wasn't calculated."]}, "run_times": {"this_property": ["r²SCAN+SOC single point with band energies, 3 runs (42 atoms, 24 k-points): from 55 s (bands at 62 k-points) to 4.1 min (bands at 67 k-points) on 16 vCPUs, summing to 6.3 min.", "r²SCAN+SOC single point with band energies, 4 runs (42 atoms, 24 k-points): from 6.5 min to 16 min (both of those: bands at 185 k-points) on 16 vCPUs (Intel Xeon), summing to 46 min.", "BoltzTraP2, band interpolation and Boltzmann transport, 3 runs (42 atoms, 32 bands): from 85 s (433 irreducible k-points) to 3.5 min (853 irreducible k-points) on 4 vCPUs (Intel Xeon), summing to 7.9 min.", "Together these used 14 vCPU-hours."]}}